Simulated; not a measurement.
{"formula": "Nb2O5", "space_group": "C2/c", "property": "point defect", "of": {"defect": "C on O's site", "site": ["O", "8f", 0.1099, 0.4453, 0.9733]}, "method": {"name": "DD-RSH-CAM supercell at one k-point, with the atoms relaxed from where r²SCAN left them after a search in PBEsol, and corrected for its size, with r²SCAN's changes of energy in a larger supercell of 168 atoms", "program": "VASP 6.6.1, with our DFT code for the band gap and the permittivities, and pydefect 0.10.1 for the correction", "known_error": "Four deep acceptors' levels were 0.4 to 1.2 eV deeper than measured; those tests had no larger supercell and no relaxation in the hybrid."}, "notes": ["The remaining notes are on the crystal's structure and ground state.", "In a wide-gap oxide of Ti, V, Nb, Ta, Mo or W, the gap in r²SCAN is typically 0 to 15% below the measured edge of absorption, by our tests."], "caution": "Some of these results are doubtful; see the notes after them.", "values": {"host_band_gap_eV": 4.9, "stable_charges": [4, 1, -2], "further_charges_may_be_stable": true, "transition_levels": [{"charges": "+4/+1", "above_valence_band_eV": 3.84, "below_conduction_band_eV": 1.07}, {"charges": "+1/-2", "above_valence_band_eV": 3.95, "below_conduction_band_eV": 0.95}]}, "structure": {"cell": {"a": 12.795, "b": 4.893, "c": 5.579, "beta": 104.56}, "sites": [["Nb", "8f", 0.1403, 0.2423, 0.251], ["O", "4e", 0, 0.1058, 0.25], ["O", "8f", 0.1099, 0.4453, 0.9733], ["O", "8f", 0.2055, 0.07, 0.6281]], "relaxed_in": "r²SCAN", "starting_structure": "a measured one from the Crystallography Open Database"}, "ground_state": {"method": "r²SCAN", "program": "our DFT code", "energy_above_hull_meV_per_atom": 0, "magnetic_order": "none"}, "notes_on_the_results": {"notes": ["Charges from +4 to −2 were calculated, in a supercell of 70 atoms whose images lie 9.7 Å apart. There, at one mean-value k-point, away from Γ, VASP relaxed 150 defect structures with PBEsol, and then, with r²SCAN, the best at each charge that the defect held. A relaxation stops, often at its first step in the second functional, once it is predicted to gain under 4 meV more in the first or 8 meV in the second, and that gain is counted. One that runs out of steps may have up to 50 meV left. The size correction (after Kumagai and Oba) uses a static permittivity of 17 to 58 by axis. Each of three sites of O had its own search through the charges. The numbers here are for the site O2, on which the defect costs least in r²SCAN, to within 0.05 eV, at a charge of +4.", "VASP then relaxed the perfect cell and seven of the defect's structures in DD-RSH-CAM, on the same lattice. The perfect cell's atoms moved by up to 0.09 Å, which gained 0.52 eV, and the defect's structures were given the same moves beforehand. The valence-band top is the perfect cell's highest level, moved by r²SCAN's step from its k-point to the true top. The gap of 4.90 eV is DD-RSH-CAM's by our DFT code on r²SCAN's structure, plus the 0.04 eV by which relaxing widened it at the cell's k-point. DD-RSH-CAM's share of exact exchange falls from 100% at short range to 18% at long range, which is the inverse of the crystal's electronic permittivity, and is half way between at 0.3 Å. Where a band edge is made of d levels whose shell isn't full, DD-RSH-CAM's gap can be far too wide: by 1 to 3 eV in the monoxides from MnO to NiO (Liu et al., 2020, J. Phys.: Condens. Matter 32, 015502). In our tests it is 0.7 eV too wide in TiO₂, whose shell is empty, and in LiCoO₂, whose cobalt has no moment, it is 6.5 eV where HSE06 gives 4.2.", "With r²SCAN, VASP also relaxed the states that are stable or nearly so in a larger supercell, of 168 atoms whose images lie 12.8 Å apart, and corrected them likewise. That changed their energies by +0.44 eV at +4, +0.26 eV at +3, +0.12 eV at +2, +0.05 eV at +1, −0.02 eV at 0, −0.01 eV at −1 and +0.05 eV at −2. DD-RSH-CAM wasn't run in that cell, and its energies at those charges are given the same changes. A still larger cell might move a level by up to as much again, either way.", "As the Fermi level rises through the gap, the defect's charge goes from +4 to +1, then −2. (+4/+1) lies 3.84 eV above the valence-band top and 1.07 eV below the conduction-band bottom. It takes more than one electron at once (negative U), and there the charge +3 lies 0.69 eV higher and +2 lies 0.21 eV higher. (+1/−2) lies 3.95 eV above the valence-band top and 0.95 eV below the conduction-band bottom. It takes more than one electron at once (negative U), and there the charge 0 lies 0.06 eV higher and −1 lies 0.47 eV higher.", "Counting from the valence-band top, the study from r²SCAN's energies, in HSE06's gap of 4.1 eV, has (+4/+1) at 3.09 eV; (+1/−2) at 3.27 eV. That puts (+4/+1) 0.98 eV and (+1/−2) 0.80 eV below HSE06's conduction-band bottom.", "At a charge of −2, it has 2 Nb at 1.86 to 1.89 Å, where O had 2 Nb at 1.78 to 2.06 Å, and lies 0.4 Å off the site. At a charge of +1, with one unpaired electron and 61% of the atoms' spin on one Nb, it has 1 O at 1.26 Å, where O had 2 Nb at 1.78 to 2.06 Å, and lies 0.9 Å off the site, and one O atom has moved 0.8 Å towards the defect's site. At a charge of +4, it has 2 O at 1.26 to 1.30 Å, where O had 2 Nb at 1.78 to 2.06 Å, and lies 1.7 Å off the site.", "The defect's own relaxation in DD-RSH-CAM gained 0.11 eV at +4, 0.22 eV at +3, 0.17 eV at +2, 0.16 eV at +1, 0.12 eV at 0, 0.03 eV at −1 and 0.05 eV at −2.", "The following capture's numbers are only for information, and aren't settled, since one of its two states isn't counted as stable. At a charge of −2 the defect can capture a hole from the valence-band top, which frees 3.48 eV. The atoms then move, by 4.4 amu^½ Å in mass-weighted distance, and give 1.13 eV to phonons, so the emission peaks at 2.36 eV. Of that relaxation, 0.27 eV is the correction for the cell's size, mostly for the ions' polarisation beyond it. The motion and its forces are only those within the cell. By the forces that set off that motion, the phonons' mean energy is 64 meV, and so the Huang–Rhys factor is 17. That makes the band 0.63 eV wide at half its height in the cold, and 0.69 eV at 300 K. The two states' parabolas cross 1.2 eV up, which is the classical barrier to capture without light. Any error in DD-RSH-CAM's gap passes into these energies. This capture is at the level (−1/−2), 3.48 eV above the valence-band top and 1.42 eV below the conduction-band bottom. That isn't among the levels above, since the state at a charge of −1 misses being stable by 0.47 eV where it comes nearest. In that state, with one unpaired electron and 73% of the atoms' spin on one C and one Nb, it has 2 Nb at 1.90 to 2.08 Å, where O had 2 Nb at 1.78 to 2.06 Å.", "The levels on the other sites are only for information, and are from r²SCAN's energies in the first supercell, counted from HSE06's valence-band top. On O3 it costs 0.48 eV more in mid-gap, and has (+4/0) at 3.11 eV; (0/−2) at 3.11 eV. On O1 it costs 0.35 eV more in mid-gap, and has (+4/−2) at 3.14 eV.", "No charge more positive than +4 was calculated, though it may reach one, so a level may be missing. Only the nearest neighbours are listed, so longer bonds may be left out. An element's sites are numbered in the order in which the structure lists them."]}, "run_times": {"this_property": ["Our DFT code, r²SCAN DFPT permittivity and Born charges with their ground state (14 atoms, 60 k-points, 60-point k-mesh for the density and further k-points of its own for the field's response): 11 s on 16 vCPUs (AMD EPYC).", "Our DFT code, RPA@r²SCAN dielectric matrix at one q-point with its ground state (14 atoms, 6 k-points, 705 empty bands, 150 eV screening cutoff): 11 s on 16 vCPUs (AMD EPYC).", "Our DFT code, DD-RSH-CAM single point (14 atoms, 36 k-points): 30 s on 16 vCPUs (AMD EPYC).", "Our DFT code, DD-RSH-CAM's screened stand-in single point with band energies (14 atoms, 36 k-points, bands at 7 k-points): 64 s on 16 vCPUs (AMD EPYC).", "Our DFT code, r²SCAN single point (14 atoms, 60 k-points): 4 s on 4 vCPUs (AMD EPYC).", "Our DFT code, HSE06 single point with band energies (14 atoms, 36 k-points, bands at 7 k-points): 54 s on 16 vCPUs (AMD EPYC).", "Our DFT code, r²SCAN single point with band energies (14 atoms, 120 k-points, bands at 4 k-points): 5 s on 4 vCPUs (AMD EPYC).", "Our DFT code, r²SCAN DFPT Γ-point phonons, permittivity and Born charges with their ground state (14 atoms, 60 k-points, 60-point k-mesh for the density and further k-points of its own for the field's response): 16 s on 16 vCPUs (AMD EPYC).", "pydefect, finite-size charge corrections, 155 runs: 1 to 7 s each on 4 vCPUs, summing to 6.5 min.", "Its runs, timed or not, include those on the perfect crystal, and the semilocal search for the defect's structures."]}}